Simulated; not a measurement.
{"material": "amorphous Ti₀.₈B₀.₂O₁.₆₃N₀.₁₈ on monolayer WS₂", "family": "amorphous insulators on monolayer channels", "design": {"channel": "WS2", "host": "Ti", "guest": "B", "share": 0.2, "nitrogen": 0.1}, "what": "one periodic stack of amorphous Ti₀.₈B₀.₂O₁.₆₃N₀.₁₈ and monolayer WS₂, with two interfaces", "formula": "Ti36W12B9H8N9O76S24", "method": "A stack is periodic, with one perfect trigonal prismatic sheet of 12 formula units between the two faces of a film of the insulator. The film was melted and quenched alone by the learned potential PET-MAD, with every mass set to 25 u, and four hydrogens on each face, which extra anions balance (two H₂O in an oxide). Restraints kept it within 21 Å, the anions apart, and each hydrogen on an anion near its face. That potential, with D3's dispersion, laid the sheet on the film and set the stack's height. Then r²SCAN+rVV10 relaxed its atoms for up to about eight steps at Γ, and r²SCAN at one other k-point lined up the sheet and the film's middle by the potentials at their atoms. The insulator's edges are medians over 6 cells of the glass alone, which PET-MAD quenched and r²SCAN relaxed. They are from PBE0 with 1/ε∞ of exact exchange, in one snapshot of PET-MAD's zero-point and 300 K vibrations. The sheet is cut from the 2H crystal, as r²SCAN+rVV10 relaxes that. Its edges are the free sheet's in HSE06, each moved as spin–orbit coupling moves r²SCAN's. The code is our DFT code, but for the crystal, the spin–orbit shifts and the glass's ε∞, which are VASP's.", "check_against_measurements": {"summary": "This method failed its check, against 20 barriers for holes by photoemission on MoS₂ and WS₂ of one or more layers. A change of insulator was 1.31 eV off (root mean square), where 0.5 was allowed and predicting no change gives 1.28. The values were 1.0 eV off, and the worst, one each of TiO₂ and ZnO, 2.5 eV. Three changes of channel on silica were 0.95 eV off, against 0.57. Six conduction edges by internal photoemission were from 0.4 eV too low to 1.4 eV too high. These figures are from before hydrogen was tethered to the anions in the melt. The channel's gap, which the barrier for electrons subtracts, is unchecked, as are the density, the permittivity and the bonds.", "properties": {}}, "caveats": ["The barriers rest on the dipoles of the film's faces, which the potential and the assumed amount of hydrogen set, and the standard errors leave that out. The potential feels no long-range field, and nothing keeps a film unpolarised. So a stack's barriers are for the film's middle, between faces whose own can differ by 2 eV. An insulator that is grown on a sheet may meet it quite differently, and its screening of the sheet's gap isn't included.", "A stack has a gap if r²SCAN gives it over 0.3 eV at its one k-point. The others are averaged in, and the mean is unsound if they are the majority.", "By our own rule, a cell is partly crystallised if its cations' strongest Bragg peak is over half a perfect crystal's. Glassy ones have 0.15 to 0.4 of it, and some lie between.", "The hybrid's gaps of these glasses can miss those of real films by about 2 eV either way. Silica's is 9.9 eV against a measured 8.9 (Afanas'ev and Stesmans, 2000).", "The quick quench leaves defects in some films, such as molecules of water, or silicon with under four anions."], "this_stack": {"electron_barrier_ev": 0.18, "hole_barrier_ev": 1.952, "r2scan_gap_at_one_k_point_ev": 1.776}, "mean_of_all_stacks": {"electron_barrier_ev": 0.033, "hole_barrier_ev": 2.101, "percent_with_a_gap": 100.0}, "partly_crystallised": false, "strongest_bragg_peak_of_the_cations": 0.353, "closest_pair_across_without_hydrogen": {"atoms": "S–O", "angstrom": 3.0}, "hydrogens_on_no_anion": 0, "oxygens_with_two_or_more_hydrogens": 0, "quench_ps": 14.7, "structure_from_learned_potential": {"lattice_angstrom": [[10.97, 0.0, 0.0], [-5.485, 9.5, 0.0], [0.0, 0.0, 25.731]], "sites_fractional": [["W", 0.1654, 0.656, 0.0671], ["S", 0.8302, 0.3205, 0.0072], ["S", 0.8332, 0.3233, 0.1286], ["W", 0.3322, 0.9888, 0.0681], ["S", 0.9983, 0.655, 0.0066], ["S", 0.9984, 0.6562, 0.1275], ["W", 0.165, 0.1553, 0.0676], ["S", 0.8305, 0.822, 0.0072], ["S", 0.8318, 0.8213, 0.1288], ["W", 0.3323, 0.4874, 0.0673], ["S", 0.9975, 0.1544, 0.0071], ["S", 0.9993, 0.1566, 0.1286], ["W", 0.4987, 0.8218, 0.0685], ["S", 0.1649, 0.4883, 0.0067], ["S", 0.1652, 0.488, 0.1268], ["W", 0.4981, 0.3216, 0.0686], ["S", 0.1664, 0.9891, 0.0069], ["S", 0.1646, 0.9883, 0.1283], ["W", 0.665, 0.6549, 0.0681], ["S", 0.3327, 0.3212, 0.0069], ["S", 0.3309, 0.3219, 0.1287], ["W", 0.8321, 0.9885, 0.0687], ["S", 0.4989, 0.6556, 0.0075], ["S", 0.4972, 0.6537, 0.1281], ["W", 0.6652, 0.1553, 0.0688], ["S", 0.3339, 0.8233, 0.0073], ["S", 0.3309, 0.8211, 0.1286], ["W", 0.8318, 0.4885, 0.0676], ["S", 0.499, 0.156, 0.0083], ["S", 0.4981, 0.1547, 0.1294], ["W", 0.9982, 0.8223, 0.0672], ["S", 0.6645, 0.4879, 0.0075], ["S", 0.6661, 0.4891, 0.1289], ["W", 0.9975, 0.3207, 0.0674], ["S", 0.6661, 0.989, 0.0089], ["S", 0.665, 0.9886, 0.1296], ["O", 0.0144, 0.5561, 0.5371], ["O", 0.3061, 0.6973, 0.5136], ["O", 0.7136, 0.3136, 0.266], ["Ti", 0.5115, 0.0203, 0.6032], ["O", 0.5887, 0.1901, 0.8415], ["B", 0.4241, 0.0454, 0.4637], ["Ti", 0.9038, 0.0613, 0.3961], ["O", 0.7789, 0.8458, 0.6716], ["Ti", 0.5874, 0.8861, 0.4333], ["Ti", 0.9174, 0.4416, 0.7534], ["Ti", 0.6212, 0.3536, 0.3283], ["O", 0.5037, 0.1828, 0.4513], ["N", 0.1789, 0.3028, 0.8683], ["O", 0.5243, 0.0565, 0.7473], ["N", 0.5354, 0.7092, 0.4609], ["O", 0.9045, 0.7776, 0.8016], ["O", 0.4535, 0.2509, 0.7153], ["O", 0.9948, 0.59, 0.7094], ["Ti", 0.1099, 0.2131, 0.6114], ["Ti", 0.1611, 0.9686, 0.4149], ["O", 0.2222, 0.3285, 0.7714], ["Ti", 0.5008, 0.7708, 0.2929], ["O", 0.6337, 0.6825, 0.5921], ["O", 0.5257, 0.6482, 0.6787], ["Ti", 0.8093, 0.078, 0.5254], ["O", 0.236, 0.3235, 0.3449], ["Ti", 0.456, 0.2768, 0.6486], ["O", 0.5083, 0.4096, 0.2846], ["O", 0.5949, 0.7728, 0.2348], ["O", 0.0247, 0.7839, 0.4276], ["O", 0.0701, 0.6671, 0.3321], ["O", 0.5975, 0.9854, 0.2818], ["O", 0.8256, 0.6792, 0.3557], ["O", 0.2912, 0.1781, 0.3967], ["O", 0.8662, 0.5324, 0.8089], ["O", 0.5908, 0.4574, 0.6333], ["O", 0.7192, 0.5942, 0.7236], ["O", 0.0216, 0.024, 0.8107], ["O", 0.1256, 0.0319, 0.619], ["O", 0.0185, 0.492, 0.4157], ["O", 0.0783, 0.4353, 0.3179], ["Ti", 0.7172, 0.6461, 0.6562], ["B", 0.0033, 0.6508, 0.6627], ["O", 0.656, 0.0311, 0.5677], ["O", 0.5112, 0.9454, 0.829], ["Ti", 0.1756, 0.6135, 0.2892], ["O", 0.3386, 0.8095, 0.2875], ["Ti", 0.4565, 0.3289, 0.4408], ["O", 0.5009, 0.8952, 0.6516], ["O", 0.6193, 0.1985, 0.6435], ["N", 0.9186, 0.7135, 0.6443], ["O", 0.5477, 0.1628, 0.3355], ["Ti", 0.733, 0.6058, 0.7914], ["O", 0.762, 0.6879, 0.457], ["O", 0.581, 0.4286, 0.8104], ["Ti", 0.1577, 0.5344, 0.5772], ["B", 0.7335, 0.4999, 0.4982], ["N", 0.5407, 0.447, 0.3828], ["Ti", 0.4404, 0.5385, 0.6106], ["Ti", 0.9274, 0.8477, 0.4875], ["O", 0.3247, 0.6085, 0.6126], ["O", 0.2859, 0.5516, 0.4055], ["O", 0.3371, 0.1542, 0.814], ["O", 0.7896, 0.4349, 0.3571], ["Ti", 0.4257, 0.9633, 0.3339], ["O", 0.8717, 0.1865, 0.2441], ["N", 0.0314, 0.0244, 0.4567], ["Ti", 0.2343, 0.0191, 0.5571], ["Ti", 0.9698, 0.682, 0.572], ["O", 0.7873, 0.8661, 0.5234], ["O", 0.3431, 0.5839, 0.2867], ["Ti", 0.124, 0.2122, 0.4904], ["Ti", 0.4275, 0.4747, 0.3264], ["O", 0.7579, 0.8788, 0.3888], ["O", 0.3188, 0.3691, 0.4623], ["Ti", 0.5212, 0.7541, 0.8323], ["O", 0.0404, 0.4366, 0.7962], ["O", 0.8123, 0.4673, 0.4678], ["O", 0.0366, 0.2532, 0.4278], ["O", 0.7179, 0.3274, 0.7492], ["Ti", 0.7428, 0.157, 0.2938], ["O", 0.2735, 0.9411, 0.3668], ["Ti", 0.1178, 0.4117, 0.3834], ["B", 0.3703, 0.84, 0.5128], ["O", 0.038, 0.927, 0.731], ["B", 0.5533, 0.0669, 0.8623], ["Ti", 0.9437, 0.6088, 0.3814], ["O", 0.435, 0.5369, 0.5379], ["O", 0.0914, 0.5857, 0.2277], ["N", 0.4611, 0.9351, 0.4716], ["O", 0.5572, 0.0424, 0.9133], ["O", 0.5615, 0.6715, 0.3358], ["O", 0.2783, 0.9981, 0.4734], ["O", 0.0696, 0.0736, 0.3584], ["O", 0.3193, 0.3347, 0.6281], ["Ti", 0.9563, 0.4237, 0.4846], ["O", 0.1459, 0.4333, 0.5089], ["Ti", 0.1995, 0.4368, 0.8185], ["O", 0.2478, 0.1768, 0.5323], ["Ti", 0.6016, 0.8339, 0.6881], ["O", 0.8438, 0.2594, 0.5136], ["O", 0.5006, 0.871, 0.3691], ["Ti", 0.9815, 0.9419, 0.6674], ["B", 0.8871, 0.1542, 0.6919], ["B", 0.9857, 0.9063, 0.782], ["O", 0.7479, 0.0488, 0.7032], ["O", 0.0859, 0.3732, 0.6104], ["O", 0.591, 0.45, 0.494], ["O", 0.3909, 0.112, 0.6049], ["Ti", 0.6328, 0.665, 0.5177], ["O", 0.5327, 0.84, 0.7574], ["O", 0.3446, 0.6153, 0.8315], ["Ti", 0.6893, 0.6782, 0.3896], ["N", 0.0546, 0.8507, 0.5403], ["O", 0.7644, 0.0417, 0.4546], ["O", 0.8401, 0.1474, 0.3506], ["O", 0.7912, 0.5945, 0.5406], ["O", 0.5731, 0.8045, 0.9007], ["B", 0.5205, 0.9523, 0.7751], ["Ti", 0.341, 0.5588, 0.4754], ["O", 0.6339, 0.693, 0.8149], ["N", 0.9996, 0.1516, 0.5478], ["N", 0.9856, 0.1242, 0.6684], ["Ti", 0.5175, 0.2558, 0.7883], ["Ti", 0.6805, 0.1829, 0.7054], ["O", 0.0882, 0.647, 0.6236], ["B", 0.1993, 0.1934, 0.3651], ["Ti", 0.1916, 0.1848, 0.8157], ["O", 0.8957, 0.2832, 0.7039], ["O", 0.3523, 0.9081, 0.5565], ["H", 0.9689, 0.2448, 0.2543], ["H", 0.1137, 0.5444, 0.1984], ["H", 0.5884, 0.6853, 0.2245], ["H", 0.7984, 0.3898, 0.2512], ["H", 0.647, 0.795, 0.917], ["H", 0.1692, 0.2949, 0.9074], ["H", 0.5507, 0.9517, 0.9194], ["H", 0.9506, 0.6136, 0.8215]]}, "structure_after_r2scan": {"lattice_angstrom": [[10.97, 0.0, 0.0], [-5.485, 9.5, 0.0], [0.0, 0.0, 25.731]], "sites_fractional": [["W", 0.1068, 0.5995, 0.0685], ["S", 0.7734, 0.266, 0.0079], ["S", 0.7738, 0.2667, 0.1299], ["W", 0.2738, 0.9325, 0.0686], ["S", 0.9402, 0.599, 0.0072], ["S", 0.9396, 0.5995, 0.1292], ["W", 0.1065, 0.0988, 0.0684], ["S", 0.7726, 0.7658, 0.0076], ["S", 0.7737, 0.7651, 0.1295], ["W", 0.274, 0.4318, 0.0684], ["S", 0.9391, 0.0985, 0.0076], ["S", 0.9405, 0.0988, 0.1298], ["W", 0.4401, 0.7653, 0.0692], ["S", 0.1063, 0.4317, 0.0077], ["S", 0.1068, 0.4315, 0.1289], ["W", 0.44, 0.2654, 0.0686], ["S", 0.1073, 0.9325, 0.0074], ["S", 0.1065, 0.932, 0.1294], ["W", 0.6064, 0.5985, 0.0686], ["S", 0.2734, 0.2651, 0.0073], ["S", 0.2732, 0.2651, 0.1296], ["W", 0.7735, 0.9324, 0.0692], ["S", 0.44, 0.5992, 0.0076], ["S", 0.4394, 0.5975, 0.1296], ["W", 0.607, 0.0999, 0.0691], ["S", 0.2744, 0.7659, 0.0077], ["S", 0.2736, 0.7661, 0.1297], ["W", 0.7736, 0.4326, 0.0685], ["S", 0.4406, 0.099, 0.0077], ["S", 0.4397, 0.0992, 0.1299], ["W", 0.9401, 0.7656, 0.0682], ["S", 0.6066, 0.4322, 0.0075], ["S", 0.6068, 0.4321, 0.1296], ["W", 0.939, 0.2647, 0.0687], ["S", 0.6064, 0.9325, 0.0093], ["S", 0.6069, 0.9333, 0.1302], ["O", 0.0228, 0.5679, 0.5382], ["O", 0.3135, 0.7088, 0.514], ["O", 0.7197, 0.3177, 0.2654], ["Ti", 0.5199, 0.0348, 0.6035], ["O", 0.6261, 0.2172, 0.8413], ["B", 0.4361, 0.0618, 0.4655], ["Ti", 0.9134, 0.0714, 0.3957], ["O", 0.7921, 0.8611, 0.671], ["Ti", 0.5945, 0.8986, 0.4346], ["Ti", 0.9357, 0.4593, 0.7528], ["Ti", 0.6317, 0.3619, 0.328], ["O", 0.5188, 0.1979, 0.4516], ["N", 0.2022, 0.3252, 0.8656], ["O", 0.545, 0.0783, 0.7492], ["N", 0.5434, 0.7243, 0.4631], ["O", 0.924, 0.7915, 0.8037], ["O", 0.4717, 0.2671, 0.7166], ["O", 0.015, 0.6094, 0.7097], ["Ti", 0.1246, 0.2272, 0.6086], ["Ti", 0.1738, 0.9829, 0.4158], ["O", 0.2482, 0.3418, 0.77], ["Ti", 0.5096, 0.7799, 0.2908], ["O", 0.6453, 0.6972, 0.5926], ["O", 0.5389, 0.664, 0.6795], ["Ti", 0.8164, 0.0957, 0.524], ["O", 0.2492, 0.3329, 0.3441], ["Ti", 0.4702, 0.2934, 0.6498], ["O", 0.5199, 0.4178, 0.2847], ["O", 0.5917, 0.7742, 0.2308], ["O", 0.0348, 0.8006, 0.4292], ["O", 0.0844, 0.6764, 0.3356], ["O", 0.6064, 0.9935, 0.2821], ["O", 0.8412, 0.6917, 0.3541], ["O", 0.3056, 0.1914, 0.3972], ["O", 0.8843, 0.5454, 0.8092], ["O", 0.6055, 0.4731, 0.6338], ["O", 0.7394, 0.6111, 0.7235], ["O", 0.0499, 0.0388, 0.8135], ["O", 0.1356, 0.0428, 0.6197], ["O", 0.0344, 0.5018, 0.4153], ["O", 0.0886, 0.4435, 0.3178], ["Ti", 0.7322, 0.6614, 0.6567], ["B", 0.0195, 0.6667, 0.6626], ["O", 0.664, 0.047, 0.5673], ["O", 0.5523, 0.9729, 0.8305], ["Ti", 0.1846, 0.6238, 0.2904], ["O", 0.3484, 0.8201, 0.2882], ["Ti", 0.471, 0.3435, 0.4414], ["O", 0.5143, 0.9135, 0.6527], ["O", 0.6299, 0.2149, 0.643], ["N", 0.9309, 0.7245, 0.6439], ["O", 0.5594, 0.1721, 0.3368], ["Ti", 0.7523, 0.6219, 0.7915], ["O", 0.7683, 0.692, 0.4555], ["O", 0.6021, 0.4463, 0.811], ["Ti", 0.1725, 0.5524, 0.5774], ["B", 0.7582, 0.5493, 0.4867], ["N", 0.553, 0.4607, 0.3825], ["Ti", 0.4528, 0.5534, 0.612], ["Ti", 0.939, 0.8606, 0.488], ["O", 0.3402, 0.6274, 0.6125], ["O", 0.3009, 0.5615, 0.4057], ["O", 0.3642, 0.1732, 0.8175], ["O", 0.8023, 0.4455, 0.3558], ["Ti", 0.4364, 0.9724, 0.3345], ["O", 0.8838, 0.1964, 0.2439], ["N", 0.0436, 0.0385, 0.4582], ["Ti", 0.245, 0.0377, 0.5574], ["Ti", 0.9823, 0.6972, 0.572], ["O", 0.7945, 0.8796, 0.5209], ["O", 0.3511, 0.5939, 0.2891], ["Ti", 0.1329, 0.2272, 0.4905], ["Ti", 0.4403, 0.4854, 0.3259], ["O", 0.7696, 0.8879, 0.3896], ["O", 0.3305, 0.379, 0.4633], ["Ti", 0.5418, 0.7719, 0.8317], ["O", 0.059, 0.4478, 0.7944], ["O", 0.8406, 0.5077, 0.4604], ["O", 0.0483, 0.262, 0.4265], ["O", 0.7375, 0.3481, 0.7473], ["Ti", 0.7533, 0.1656, 0.2928], ["O", 0.2875, 0.9531, 0.3699], ["Ti", 0.133, 0.4214, 0.3826], ["B", 0.3787, 0.8523, 0.5137], ["O", 0.0483, 0.9414, 0.732], ["B", 0.6146, 0.1009, 0.8615], ["Ti", 0.9517, 0.6149, 0.3837], ["O", 0.4455, 0.5482, 0.5386], ["O", 0.1009, 0.5954, 0.2284], ["N", 0.4678, 0.948, 0.4726], ["O", 0.6611, 0.0894, 0.9086], ["O", 0.578, 0.6838, 0.3322], ["O", 0.2922, 0.0217, 0.4766], ["O", 0.0835, 0.0824, 0.3598], ["O", 0.3344, 0.3515, 0.6302], ["Ti", 0.967, 0.4425, 0.4837], ["O", 0.1554, 0.447, 0.5074], ["Ti", 0.2226, 0.4545, 0.8141], ["O", 0.2506, 0.1997, 0.5393], ["Ti", 0.6151, 0.8501, 0.6881], ["O", 0.85, 0.2761, 0.5105], ["O", 0.5106, 0.8799, 0.3699], ["Ti", 0.9938, 0.96, 0.6685], ["B", 0.9019, 0.1716, 0.6907], ["B", 0.0047, 0.9203, 0.784], ["O", 0.7637, 0.0664, 0.7031], ["O", 0.1057, 0.3895, 0.6093], ["O", 0.6102, 0.4699, 0.4914], ["O", 0.4018, 0.1283, 0.6048], ["Ti", 0.6429, 0.6805, 0.5189], ["O", 0.5475, 0.859, 0.757], ["O", 0.3634, 0.6343, 0.8294], ["Ti", 0.7031, 0.6904, 0.3858], ["N", 0.0681, 0.8684, 0.5408], ["O", 0.7738, 0.0555, 0.4529], ["O", 0.8503, 0.1559, 0.3497], ["O", 0.8123, 0.6283, 0.5357], ["O", 0.597, 0.814, 0.9003], ["B", 0.5459, 0.975, 0.7764], ["Ti", 0.3502, 0.5689, 0.4764], ["O", 0.6521, 0.7131, 0.809], ["N", 0.0042, 0.1664, 0.5471], ["N", 0.0001, 0.1412, 0.6671], ["Ti", 0.5411, 0.2726, 0.7895], ["Ti", 0.6962, 0.2008, 0.7041], ["O", 0.1049, 0.6646, 0.6234], ["B", 0.213, 0.2041, 0.3653], ["Ti", 0.2172, 0.2022, 0.8161], ["O", 0.9107, 0.3011, 0.7019], ["O", 0.3615, 0.9191, 0.5578], ["H", 0.9808, 0.2485, 0.2553], ["H", 0.0966, 0.5263, 0.2037], ["H", 0.5985, 0.6921, 0.2224], ["H", 0.797, 0.3918, 0.2463], ["H", 0.6522, 0.7801, 0.9177], ["H", 0.1748, 0.3122, 0.9039], ["H", 0.6453, 0.9945, 0.9145], ["H", 0.9671, 0.6207, 0.8255]]}, "definitions": "The barrier for holes is the channel's valence edge less the insulator's, and that for electrons is the insulator's conduction edge less the channel's. By our own rule, the glass's valence edge passes over one filled level for every 20 anions, which in oxides usually puts it 0.2 to 0.7 eV under the highest, and with nitrogen can put it further. Its conduction edge passes over up to as many empty levels that are spread over fewer than ten atoms.", "run_times": ["r²SCAN and HSE06 on the channel in our DFT code, 2 runs (3 to 12 atoms): 22 to 28 s each on 16 vCPUs (AMD EPYC, Intel Xeon).", "melt, quench and vibrations of the glass with PET-MAD, 6 runs (112 atoms): 1,031 to 2,638 s each on 4 vCPUs (AMD EPYC, Intel Xeon).", "r²SCAN relaxation of the glass in our DFT code, 6 runs (112 atoms): 287 to 1,018 s each on 16 vCPUs (AMD EPYC, Intel Xeon).", "levels of the glass in our DFT code, once with HSE06 and twice with dielectric-dependent PBE0, 6 runs (112 atoms): 287 to 1,979 s each on 16 vCPUs (AMD EPYC, Intel Xeon).", "melt and quench of the film with PET-MAD, 16 runs (138 atoms): 1,077 to 2,976 s each on 4 vCPUs (AMD EPYC, Intel Xeon).", "relaxation of the sheet on the film with PET-MAD and D3, 16 runs (174 atoms): 330 to 951 s each on 4 vCPUs (AMD EPYC, Intel Xeon).", "r²SCAN+rVV10 relaxation of the stack in our DFT code, 16 runs (174 atoms): 72 to 234 s each on 16 vCPUs (AMD EPYC, Intel Xeon)."]}